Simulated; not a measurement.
{"material": "amorphous SiO₂/largely crystalline HfO₂ with an oxide layer of 75% P and 25% Zr", "family": "dipole layers between amorphous silica and largely crystalline hafnia", "design": {"dopant": "Zr", "codopant": "P", "share": 75}, "added_cations_1e14_per_cm2": {"P": 5.44, "Zr": 1.81}, "method": "Learned potentials made this structure. NEP89 quenched the two films, and PET-MAD relaxed them, and then, with every mass set to 25 u, melted the middle of the stack at 5000 K, held it at 3200 K for 4.5 ps, cooled it to 1400 K in 9 ps and then to 100 K, and relaxed it. r²SCAN at 500 eV (PAW, Γ point, dipole correction) then relaxed it for up to 12 steps, towards 0.12 eV/Å. Atoms tagged 0 stayed where the potentials put them, and those tagged 2 moved as one body. The undoped stacks' and crystalline oxides' values were calculated beforehand in the DFT code, with the same PAW files. A threshold shift is the vacuum step of a blank, which is the same stack with a layer of HfO₂, less this stack's. In trials with P alone, no chain of bonds joined the silica to the hafnia in 3 of 16 cells. The shift of such a cell is that of two separate faces with the oxide between them, and not of a bonded gate stack.", "check_against_measurements": "This method missed its check: for six elements, differences between mean shifts were 0.32 V off, where 0.25 was allowed and predicting no change gives 0.44. That supports a large change's direction, and not its size. The other quantities are unchecked. No measured shift was compared for P. No measured shift was compared for Zr.", "limits": "There is no silicon channel, gate metal or fixed charge, and the layer was put at the interface by hand. The potentials have no explicit long-range electrostatics. PET-MAD's energies favour large dipoles more than r²SCAN's do, so it probably exaggerates differences between layers. The slab's free faces can set its gap. The melt's height is fixed by an assumed volume for each oxide, which the added thickness mostly repeats.", "note": "This is one small glass. Its step scatters from glass to glass by 0.6 to 1.2 V, depending on the layer, so only the mean of many is a prediction. A state's shares are as the DFT code divides it among the atoms, and another division would give other shares.", "zero_of_the_shifts": "The blank only adds HfO₂ to HfO₂, which should shift nothing, yet its vacuum step lies 0.26 ± 0.05 V from that of the stack with no layer, for an unknown cause. So the zero of these shifts is unsure by about that much, and those from the blank were mostly more negative than the measured ones.", "threshold_shift_of_all_cells_V": {"mean": -0.471, "standard_error": 0.108, "cells": 128, "mean_from_the_stack_with_no_layer": -0.206}, "r2SCAN": {"vacuum_step_hafnia_less_silica_eV": -0.172, "slab_gap_eV": 4.074, "highest_filled_state_shares": {"O": 0.96, "Si": 0.0, "Hf": 0.04, "Zr": 0.0, "P": 0.0}, "lowest_empty_state_shares": {"O": 0.38, "Si": 0.0, "Hf": 0.61, "Zr": 0.0, "P": 0.0}, "threshold_shift_V": -1.372, "largest_force_left_eV_per_angstrom": 0.039, "dopants": {"P": {"effective_coordination_number": 3.94, "oxygen_bond_angstrom": 1.534, "share_of_its_oxygens_on_Si": 0.22, "share_of_its_oxygens_on_Hf": 0.52}, "Zr": {"effective_coordination_number": 5.3, "oxygen_bond_angstrom": 2.051, "share_of_its_oxygens_on_Si": 0.27, "share_of_its_oxygens_on_Hf": 0.27}}, "Si_O_Si_bridges": 43, "oxygens_on_one_Si": 10, "O_O_bonds": 0}, "structure_from_the_learned_potentials": {"cell_angstrom": [10.5, 10.5, 30.0], "elements": "O Si Si Si O O O Si O O O O O O O Si O O Si Si O O Si O O Si O O Si O Si O Si O Si O O O Si O O O O O Si Si O O O Si O O O O Si O O Si O O O O O Si O Si O Si Si Si O O O O O Hf O Hf O O Hf Hf Hf Hf Hf O O O Hf O O O O Hf O Hf O O O O O O O O O O O O O Hf O Hf Hf O Hf Hf O O O O Hf Hf O O O Hf O O Hf O Hf Hf Hf O O O Hf O O O O Hf O O O O Zr O O O O O O O P P O O P P O O P O O O O P O O Zr", "tags": "111010100110101011000100100011101000011111101111011010101000010100111010111121111111212121222221221212221222122122211111211122211122221122122121111111111111111111111111111", "positions_angstrom": [[9.525, 4.92, 10.879], [6.986, 8.459, 10.558], [1.649, 9.871, 10.954], [6.634, 8.382, 7.58], [8.119, 5.84, 15.798], [3.826, 2.789, 8.895], [7.922, 9.138, 11.739], [9.465, 2.589, 8.348], [0.504, 2.255, 7.884], [5.82, 5.387, 14.406], [9.526, 9.438, 9.87], [0.215, 10.23, 7.842], [5.474, 8.627, 11.161], [9.564, 5.928, 6.161], [5.006, 2.213, 13.607], [0.152, 10.073, 6.206], [0.417, 2.823, 11.512], [5.939, 3.286, 11.185], [8.408, 1.641, 5.912], [4.251, 2.934, 7.356], [5.741, 6.997, 7.582], [9.309, 2.316, 15.538], [5.97, 5.375, 7.503], [7.142, 5.053, 6.44], [5.86, 5.778, 11.756], [5.689, 0.572, 6.174], [8.088, 7.968, 7.037], [10.138, 7.206, 8.471], [9.396, 2.334, 11.513], [3.333, 8.948, 15.336], [5.697, 4.76, 10.456], [8.391, 1.663, 7.546], [3.177, 3.678, 10.087], [6.766, 9.087, 9.023], [2.854, 0.858, 6.219], [1.548, 0.157, 5.547], [4.211, 0.313, 5.504], [1.387, 0.729, 10.062], [0.002, 8.124, 9.728], [4.124, 4.982, 10.131], [10.2, 7.32, 11.113], [0.392, 9.774, 12.014], [1.67, 4.274, 9.927], [4.683, 4.481, 7.056], [8.946, 6.359, 11.446], [4.681, 9.812, 11.923], [4.256, 7.32, 13.514], [9.034, 2.429, 9.918], [3.076, 2.492, 6.294], [9.196, 6.068, 14.587], [1.535, 8.625, 9.896], [6.43, 4.784, 8.939], [7.701, 6.957, 10.522], [9.149, 4.119, 7.952], [4.954, 5.829, 13.129], [2.651, 0.53, 7.829], [3.082, 9.81, 11.67], [9.586, 7.378, 6.938], [9.504, 0.503, 5.513], [8.792, 3.213, 5.513], [6.974, 1.133, 5.323], [3.399, 2.72, 11.422], [6.045, 9.573, 6.668], [4.894, 2.285, 11.947], [5.433, 1.809, 7.21], [8.686, 4.574, 6.458], [8.93, 0.861, 11.86], [9.342, 9.883, 11.431], [0.583, 4.399, 11.144], [1.196, 0.878, 8.463], [3.716, 4.843, 12.982], [10.424, 8.464, 6.041], [4.951, 2.159, 21.05], [4.105, 0.946, 15.711], [1.403, 2.662, 21.053], [8.51, 5.074, 18.041], [10.212, 1.456, 22.862], [6.077, 6.248, 16.144], [4.998, 8.303, 20.911], [6.807, 2.578, 18.757], [5.645, 1.415, 17.708], [6.879, 1.678, 20.523], [10.113, 6.981, 20.101], [6.87, 9.03, 20.45], [6.712, 5.235, 24.25], [1.273, 7.919, 21.002], [4.963, 9.187, 24.615], [7.345, 8.631, 18.495], [4.963, 7.819, 23.145], [9.749, 6.641, 18.065], [3.208, 3.984, 22.665], [6.712, 6.702, 22.856], [10.215, 3.984, 22.668], [10.211, 5.233, 24.253], [3.21, 1.455, 22.859], [10.183, 3.419, 20.28], [4.959, 3.937, 24.615], [1.464, 9.183, 24.616], [8.995, 5.186, 19.989], [10.211, 6.703, 22.86], [1.596, 1.714, 17.209], [1.464, 3.936, 24.627], [1.461, 1.126, 24.677], [8.462, 1.13, 24.676], [4.944, 9.667, 13.54], [8.458, 6.381, 24.674], [6.719, 3.982, 22.667], [4.963, 1.128, 24.669], [2.051, 0.058, 20.543], [4.962, 2.568, 23.144], [6.719, 9.232, 22.662], [10.199, 1.547, 17.409], [1.461, 7.818, 23.142], [1.461, 6.38, 24.674], [8.462, 7.82, 23.142], [10.388, 10.206, 20.586], [10.013, 4.6, 14.638], [9.721, 3.44, 18.154], [0.667, 10.013, 16.645], [5.996, 0.157, 19.537], [10.212, 10.48, 24.248], [3.081, 8.664, 20.287], [10.281, 8.867, 19.146], [1.056, 5.225, 20.026], [3.214, 6.704, 22.86], [6.714, 10.483, 24.246], [10.214, 9.232, 22.661], [8.532, 2.691, 21.069], [2.649, 0.012, 16.954], [8.497, 7.8, 20.986], [1.461, 2.571, 23.151], [8.464, 2.572, 23.149], [3.211, 10.48, 24.246], [8.467, 3.938, 24.626], [8.566, 0.288, 17.744], [10.334, 1.384, 19.474], [3.211, 5.232, 24.251], [6.716, 1.454, 22.857], [6.367, 10.246, 16.823], [4.964, 6.38, 24.677], [8.465, 9.186, 24.618], [3.113, 1.892, 20.297], [3.211, 9.232, 22.66], [8.275, 0.036, 20.792], [10.222, 7.2, 15.051], [0.806, 2.668, 14.082], [2.071, 4.374, 13.974], [5.677, 2.73, 16.034], [3.167, 9.317, 18.444], [2.23, 5.104, 17.84], [8.648, 6.271, 13.052], [8.411, 8.776, 16.303], [2.052, 5.674, 15.454], [3.351, 3.246, 15.142], [2.506, 5.222, 19.438], [4.527, 2.31, 15.109], [1.13, 5.187, 12.406], [5.244, 0.768, 11.504], [7.666, 9.61, 17.341], [4.52, 8.521, 14.52], [6.628, 5.506, 17.885], [4.089, 6.347, 16.726], [9.854, 3.052, 14.333], [3.806, 1.398, 18.435], [5.732, 8.097, 15.356], [3.179, 6.544, 19.686], [1.792, 7.439, 17.136], [2.586, 6.212, 16.774], [3.25, 3.951, 19.719], [8.935, 2.985, 13.056], [10.368, 8.197, 16.797]]}, "structure_after_r2SCAN": {"cell_angstrom": [10.5, 10.5, 30.0], "elements": "O Si Si Si O O O Si O O O O O O O Si O O Si Si O O Si O O Si O O Si O Si O Si O Si O O O Si O O O O O Si Si O O O Si O O O O Si O O Si O O O O O Si O Si O Si Si Si O O O O O Hf O Hf O O Hf Hf Hf Hf Hf O O O Hf O O O O Hf O Hf O O O O O O O O O O O O O Hf O Hf Hf O Hf Hf O O O O Hf Hf O O O Hf O O Hf O Hf Hf Hf O O O Hf O O O O Hf O O O O Zr O O O O O O O P P O O P P O O P O O O O P O O Zr", "tags": "111010100110101011000100100011101000011111101111011010101000010100111010111121111111212121222221221212221222122122211111211122211122221122122121111111111111111111111111111", "positions_angstrom": [[9.513, 4.977, 10.684], [6.999, 8.494, 10.545], [1.659, 9.867, 10.941], [6.634, 8.382, 7.58], [8.143, 5.915, 15.615], [3.826, 2.789, 8.895], [7.929, 9.181, 11.725], [9.465, 2.589, 8.348], [0.504, 2.255, 7.884], [5.785, 5.516, 14.29], [9.539, 9.472, 9.865], [0.215, 10.23, 7.842], [5.479, 8.684, 11.101], [9.564, 5.928, 6.161], [5.071, 2.359, 13.411], [0.152, 10.073, 6.206], [0.431, 2.876, 11.317], [5.922, 3.364, 11.08], [8.408, 1.641, 5.912], [4.251, 2.934, 7.356], [5.741, 6.997, 7.582], [9.294, 2.416, 15.317], [5.97, 5.375, 7.503], [7.142, 5.053, 6.44], [5.853, 5.889, 11.651], [5.689, 0.572, 6.174], [8.088, 7.968, 7.037], [10.138, 7.206, 8.471], [9.423, 2.358, 11.445], [3.412, 9.132, 15.144], [5.668, 4.838, 10.407], [8.391, 1.663, 7.546], [3.155, 3.768, 10.004], [6.766, 9.087, 9.023], [2.854, 0.858, 6.219], [1.548, 0.157, 5.547], [4.211, 0.313, 5.504], [1.378, 0.726, 10.057], [0.008, 8.153, 9.709], [4.108, 5.064, 10.016], [10.2, 7.357, 11.088], [0.421, 9.741, 12.012], [1.661, 4.35, 9.75], [4.683, 4.481, 7.056], [8.948, 6.375, 11.336], [4.698, 9.903, 11.807], [4.311, 7.506, 13.363], [8.963, 2.41, 9.888], [3.076, 2.492, 6.294], [9.237, 6.153, 14.433], [1.546, 8.635, 9.864], [6.43, 4.784, 8.939], [7.715, 7.011, 10.44], [9.149, 4.119, 7.952], [4.937, 5.985, 13.018], [2.651, 0.53, 7.829], [3.095, 9.831, 11.636], [9.586, 7.378, 6.938], [9.504, 0.503, 5.513], [8.792, 3.213, 5.513], [6.974, 1.133, 5.323], [3.356, 2.847, 11.364], [6.045, 9.573, 6.668], [4.867, 2.364, 11.79], [5.433, 1.809, 7.21], [8.686, 4.574, 6.458], [9.041, 0.886, 11.887], [9.372, 9.892, 11.44], [0.558, 4.455, 10.952], [1.196, 0.878, 8.463], [3.671, 5.061, 12.792], [10.424, 8.464, 6.041], [5.102, 2.353, 20.639], [4.179, 1.131, 15.442], [1.545, 2.854, 20.649], [8.537, 5.185, 17.787], [10.35, 1.686, 22.445], [6.112, 6.413, 16.004], [5.148, 8.501, 20.513], [6.981, 2.784, 18.381], [5.777, 1.594, 17.396], [7.04, 1.863, 20.148], [10.228, 7.13, 19.722], [7.006, 9.212, 20.016], [6.85, 5.465, 23.834], [1.364, 8.172, 20.581], [5.101, 9.417, 24.198], [7.349, 8.78, 18.014], [5.101, 8.049, 22.728], [9.766, 6.78, 17.731], [3.345, 4.214, 22.248], [6.85, 6.933, 22.439], [10.353, 4.214, 22.251], [10.349, 5.463, 23.836], [3.348, 1.685, 22.442], [10.327, 3.598, 19.916], [5.097, 4.168, 24.198], [1.602, 9.414, 24.2], [9.12, 5.355, 19.695], [10.349, 6.933, 22.443], [1.696, 1.925, 16.916], [1.602, 4.167, 24.21], [1.599, 1.356, 24.26], [8.6, 1.36, 24.259], [5.055, 9.842, 13.401], [8.596, 6.612, 24.257], [6.857, 4.212, 22.25], [5.101, 1.358, 24.252], [2.175, 0.241, 20.125], [5.1, 2.799, 22.727], [6.857, 9.462, 22.245], [10.306, 1.683, 17.122], [1.599, 8.048, 22.725], [1.598, 6.61, 24.258], [8.6, 8.05, 22.726], [10.53, 10.33, 20.21], [10.089, 4.698, 14.496], [9.834, 3.611, 17.828], [0.754, 10.214, 16.361], [6.149, 0.356, 19.126], [10.35, 10.71, 23.831], [3.225, 8.843, 19.917], [10.364, 9.023, 18.719], [1.187, 5.411, 19.699], [3.351, 6.934, 22.443], [6.852, 10.714, 23.83], [10.352, 9.463, 22.244], [8.667, 2.884, 20.67], [2.743, 0.208, 16.675], [8.631, 8.009, 20.566], [1.599, 2.801, 22.734], [8.602, 2.803, 22.732], [3.349, 10.71, 23.83], [8.605, 4.168, 24.209], [8.645, 0.425, 17.406], [10.444, 1.532, 19.143], [3.349, 5.463, 23.834], [6.853, 1.685, 22.44], [6.477, 10.5, 16.369], [5.101, 6.61, 24.26], [8.603, 9.417, 24.201], [3.251, 2.082, 19.934], [3.349, 9.462, 22.243], [8.403, 0.205, 20.386], [10.254, 7.306, 14.818], [0.822, 2.753, 13.877], [2.061, 4.519, 13.789], [5.716, 2.977, 15.781], [3.345, 9.478, 18.092], [2.284, 5.292, 17.504], [8.623, 6.256, 12.92], [8.496, 8.996, 15.862], [2.145, 5.947, 15.136], [3.376, 3.412, 14.898], [2.624, 5.401, 19.088], [4.575, 2.506, 14.888], [1.098, 5.251, 12.206], [5.183, 0.857, 11.3], [7.731, 9.8, 16.906], [4.614, 8.691, 14.366], [6.654, 5.675, 17.722], [4.132, 6.596, 16.493], [9.887, 3.162, 14.157], [3.925, 1.56, 18.089], [5.828, 8.259, 15.182], [3.298, 6.722, 19.333], [1.823, 7.647, 16.88], [2.632, 6.442, 16.486], [3.385, 4.135, 19.33], [8.957, 3.136, 12.881], [10.406, 8.408, 16.534]]}, "run_times": ["melt and quench of 2 cells with the learned potential PET-MAD, 64 runs (171 atoms): 2,041 to 5,690 s each on 4 vCPUs (AMD EPYC, Intel Xeon).", "r²SCAN relaxation, 128 runs (171 atoms): 149 to 889 s each on 16 vCPUs (AMD EPYC, Intel Xeon).", "HSE06 single point, 4 runs (171 atoms): 454 to 640 s each on 16 vCPUs (AMD EPYC, Intel Xeon)."]}